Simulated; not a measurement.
{"material": "amorphous Ge₃₁Sb₂₃Se₂₅Te₂₁", "family": "selector and phase-change alloys", "design": {"base": "Sb", "second": "Se", "second_percent": 25, "third": "Ge", "third_percent": 31, "fourth": "Te", "fourth_percent": 21}, "nominal_atomic_percent": {"Ge": 31.0, "Sb": 23.0, "Se": 25.0, "Te": 21.0}, "method": "One cell of this glass, which learned potentials quenched from the melt and DFT then relaxed. One cell's values scatter about the glass's. The melts were cooled under a load, which was chosen to bring six trial glasses near their measured densities. So fast a quench leaves more disorder than a real glass has, and the composition may really crystallise or unmix. VASP then calculated the cells in r²SCAN+rVV10 at one k-point, without spin. A cell counts as relaxed if no force is over 0.15 eV/Å. A learned potential proposes how the ions follow a strain or a field, and directions in which it slides are pinned. That can leave one cell's modulus a fifth too high. The moduli are Voigt's averages, an upper bound. Neighbours are counted within 0.4 Å of the sum of their covalent radii but not across four-membered rings, and their means are over the atoms. The mean bond length averages each kind of bond's median. The formation energy is from the elements' crystals and molecules, whose runs had their own cutoff and k-meshes, with no correction. The electrons' responses are plain r²SCAN's. The spectrum is of independent electrons on a finer mesh, with the empty bands raised by HSE06's shift. Tauc's line is fitted where α is 100,000 to 400,000 per cm. The index is at 1550 nm, from that spectrum alone. The index leaves out the defects' absorption, below the Tauc gap or under 0.25 eV in r²SCAN. A nearly gapless cell's index can be a fifth from the others'.", "check_against_measurements": {"summary": "Against measurements on chalcogenide films and glasses, this method's mean error, and its root-mean-square error in a change, were: density 3% low and 4% (32 cases, and 1 with no value); Young's modulus 14% low and 20% (32 cases); index 7% high and 11% (18 cases); dielectric constant κ 4% high and 24% (8 cases, and 2 with no value); Tauc gap 22% low and 29% (27 cases). Over amorphous materials of all sorts, they were 1% high and 2% for 50 bond lengths, and 1% high and 13% for 53 coordination numbers. Between like materials the Tauc gap did no better than predicting no change. There were too few cases to judge dielectric constant κ. No formation energy or thermal conductivity was compared.", "properties": {"density": {"bar": "met", "least_change_taken_as_resolved": "10%"}, "Young's modulus": {"bar": "missed, with an error in a change of 20%, against a bar of 13% and 44% for predicting no change", "least_change_taken_as_resolved": "22%"}, "refractive index": {"bar": "missed, with an error in a change of 11%, against a bar of 3.5% and 22% for predicting no change", "least_change_taken_as_resolved": "13%"}, "mean bond length": {"bar": "missed, with an error in a change of 2.7% among films, against a bar of 2% and 22% for predicting no change", "least_change_taken_as_resolved": "4%"}, "mean coordination number": {"bar": "missed, with an error in a change of 13% (15% among films), against a bar of 10% and 69% for predicting no change", "least_change_taken_as_resolved": "17%"}}, "failed": {"Tauc gap, between like materials": "an error in a change of 29%, against a bar of 9% and 24% for predicting no change"}}, "atoms_in_the_cell": {"Ge": 30, "Sb": 22, "Se": 24, "Te": 20}, "density_g_per_cm3": 5.429, "youngs_modulus_gpa": 27.464, "mean_coordination": 2.958, "mean_bond_length_angstrom": 2.66, "formation_energy_ev_per_atom": -0.024, "bulk_modulus_gpa": 23.409, "shear_modulus_gpa": 10.527, "failures": [], "structure_from_the_learned_potential": {"cubic_cell_side_angstrom": 14.167, "positions_angstrom": {"Ge": [[7.482, 1.524, 5.789], [6.377, 0.586, 9.001], [2.354, 11.442, 13.215], [1.741, 11.064, 1.535], [12.958, 8.224, 1.046], [7.304, 6.555, 1.902], [11.195, 1.967, 12.336], [7.208, 3.705, 11.328], [13.029, 10.802, 5.478], [10.544, 14.079, 13.694], [5.968, 9.122, 4.423], [6.283, 8.914, 10.533], [0.8, 8.886, 7.851], [0.797, 14.108, 10.627], [2.847, 1.258, 0.175], [13.322, 0.694, 6.657], [5.522, 9.242, 0.676], [2.468, 1.313, 7.867], [9.397, 1.431, 2.817], [1.706, 5.598, 14.048], [7.426, 5.133, 3.978], [2.384, 5.675, 7.949], [0.516, 7.857, 5.526], [12.241, 7.443, 5.513], [12.211, 5.855, 12.705], [6.027, 6.921, 7.361], [2.503, 1.949, 5.362], [9.751, 4.62, 4.807], [3.834, 8.549, 10.913], [2.468, 10.026, 9.411]], "Sb": [[5.04, 3.304, 14.058], [10.196, 6.194, 10.984], [3.657, 0.277, 10.423], [13.287, 2.602, 0.047], [9.766, 10.645, 0.303], [9.433, 12.77, 6.448], [4.072, 7.232, 4.31], [6.184, 4.435, 6.315], [1.217, 12.887, 3.541], [5.912, 5.745, 12.537], [10.172, 11.925, 10.292], [7.587, 9.413, 12.877], [12.453, 2.453, 8.527], [5.304, 11.719, 4.516], [3.951, 4.029, 4.364], [6.814, 10.951, 8.89], [10.549, 7.179, 1.756], [1.846, 8.852, 3.391], [11.59, 6.403, 7.934], [11.698, 11.881, 12.746], [8.716, 6.826, 13.541], [10.443, 9.087, 8.03]], "Se": [[7.429, 8.492, 6.206], [11.049, 9.423, 4.816], [0.82, 2.95, 8.833], [11.904, 13.129, 5.485], [9.386, 5.225, 7.096], [7.497, 8.935, 2.547], [12.906, 10.288, 8.032], [0.932, 13.55, 7.591], [13.027, 8.099, 12.855], [11.308, 4.93, 0.604], [7.115, 6.913, 9.522], [1.189, 5.602, 5.709], [5.503, 0.328, 6.71], [12.012, 0.67, 10.442], [14.156, 4.517, 12.326], [3.217, 9.13, 13.183], [3.835, 7.899, 7.382], [9.642, 3.596, 10.849], [10.518, 2.376, 4.795], [10.127, 9.276, 10.601], [8.298, 13.713, 4.227], [11.834, 5.645, 3.996], [0.569, 6.964, 9.206], [0.465, 6.725, 1.891]], "Te": [[2.589, 11.022, 5.234], [13.175, 10.731, 1.68], [4.122, 11.844, 8.476], [14.132, 2.179, 4.655], [6.377, 2.883, 3.04], [1.67, 3.415, 1.576], [7.068, 1.718, 12.986], [0.767, 11.326, 11.051], [11.752, 0.439, 1.799], [0.455, 0.103, 13.508], [7.549, 12.386, 11.245], [4.631, 6.614, 1.531], [3.453, 5.991, 10.991], [5.889, 3.243, 9.138], [4.942, 11.719, 1.739], [3.461, 0.367, 3.451], [3.065, 2.687, 11.971], [4.458, 12.924, 12.73], [8.308, 13.05, 0.482], [9.153, 0.885, 8.021]]}}, "structure_relaxed_by_dft": {"cubic_cell_side_angstrom": 14.172, "positions_angstrom": {"Ge": [[7.421, 1.507, 5.994], [6.201, 0.475, 9.122], [2.601, 11.454, 13.086], [2.558, 11.635, 1.448], [12.959, 8.151, 1.373], [7.488, 6.749, 2.061], [11.376, 1.714, 12.36], [7.454, 3.304, 11.471], [12.933, 10.489, 4.811], [10.781, 13.875, 13.807], [5.893, 9.43, 4.463], [6.21, 8.902, 10.506], [0.657, 8.924, 7.756], [0.757, 0.005, 10.605], [3.119, 1.546, 14.161], [13.219, 0.419, 6.516], [5.501, 9.434, 0.75], [2.235, 1.513, 7.861], [9.308, 1.269, 2.742], [1.55, 5.842, 13.89], [7.253, 5.226, 4.119], [2.354, 5.716, 8.389], [0.667, 8.001, 5.31], [12.427, 7.29, 5.592], [12.082, 5.934, 12.815], [5.826, 6.909, 7.405], [2.174, 2.28, 5.429], [9.579, 4.608, 4.973], [3.744, 8.596, 10.872], [2.464, 10.028, 9.276]], "Sb": [[5.508, 3.217, 0.386], [10.154, 6.158, 10.968], [3.62, 0.382, 10.342], [13.356, 2.615, 0.047], [9.873, 10.325, 0.254], [9.406, 12.432, 6.173], [3.955, 7.656, 3.951], [5.583, 4.535, 6.173], [1.19, 13.316, 3.101], [6.211, 5.42, 12.583], [10.424, 11.802, 10.317], [7.499, 9.297, 12.886], [12.198, 2.097, 8.409], [5.132, 12.075, 4.606], [3.097, 4.645, 4.484], [6.92, 10.887, 8.834], [10.639, 7.028, 2.172], [1.907, 9.341, 2.865], [11.845, 6.192, 8.048], [11.859, 11.634, 12.831], [8.6, 6.698, 13.472], [10.709, 8.899, 8.115]], "Se": [[7.198, 8.556, 6.284], [10.904, 9.011, 4.746], [0.41, 2.898, 8.988], [11.869, 12.884, 5.211], [9.443, 5.236, 7.226], [7.52, 9.181, 2.68], [12.904, 10.371, 8.045], [1.0, 13.585, 7.455], [12.839, 8.186, 13.172], [11.152, 4.891, 0.642], [7.0, 6.838, 9.51], [1.095, 5.634, 5.882], [5.3, 0.476, 6.824], [12.07, 0.335, 10.451], [13.986, 4.61, 12.265], [3.214, 9.125, 13.195], [3.647, 7.844, 7.574], [9.883, 3.372, 11.12], [10.267, 2.329, 4.771], [10.26, 8.997, 10.662], [8.004, 13.662, 4.301], [11.806, 5.498, 4.049], [0.309, 7.073, 9.222], [0.463, 6.615, 1.985]], "Te": [[2.317, 11.302, 4.933], [13.017, 10.732, 1.966], [4.244, 11.702, 8.238], [13.858, 2.227, 4.685], [6.624, 2.857, 3.068], [1.89, 3.621, 1.305], [7.212, 1.399, 13.218], [0.852, 11.389, 11.057], [11.952, 0.464, 1.851], [0.584, 0.244, 13.401], [7.827, 12.294, 11.209], [4.809, 6.654, 1.421], [3.379, 6.08, 11.022], [6.5, 3.134, 9.071], [5.126, 12.341, 1.714], [3.381, 0.821, 3.558], [3.418, 2.791, 11.789], [4.681, 12.862, 12.438], [8.6, 12.787, 0.63], [9.179, 0.395, 7.89]]}}, "run_times": ["melt and quench on a learned NEP in LAMMPS, and an anneal on PET-MAD-S 1.6, 6 runs (96 to 104 atoms): 695 to 1,198 s each on 4 vCPUs (AMD EPYC, Intel Xeon).", "r²SCAN+rVV10 relaxation in VASP, 6 runs (96 to 104 atoms): 390 to 3,080 s each on 16 vCPUs (AMD EPYC).", "r²SCAN response to a field in VASP, 4 runs (96 to 104 atoms): 1,992 to 5,161 s each on 16 vCPUs (AMD EPYC, Intel Xeon).", "r²SCAN+rVV10 force constants in VASP, 4 runs (96 to 104 atoms): 519 to 937 s each on 16 vCPUs (AMD EPYC, Intel Xeon).", "r²SCAN+rVV10 elastic constants in VASP, 6 runs (96 to 104 atoms): 610 to 3,364 s each on 16 vCPUs (AMD EPYC, Intel Xeon).", "HSE06 levels in VASP, 4 runs (96 to 104 atoms): 131 to 185 s each on 16 vCPUs (AMD EPYC, Intel Xeon).", "r²SCAN optical spectrum in VASP, 4 runs (96 to 104 atoms): 297 to 1,223 s each on 16 vCPUs (AMD EPYC, Intel Xeon)."]}